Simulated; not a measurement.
{"formula": "Cs5TlF6", "space_group": "C2/m", "property": "orbital make-up of the electronic states", "method": {"name": "r²SCAN, with Löwdin's projections of the states", "program": "our DFT code", "known_error": "In our tests on 61 crystals, our DFT code and VASP agreed within 0.05 eV on a centre and 1 point on a share nine times in ten, but another choice of orbitals often changes a share by 10 to 60% of itself, and typically moves a centre by 0.1 eV, or by 0.3 for an early metal's d and 0.7 for a metal's p."}, "notes": ["Our DFT code projects the states on free atoms' orbitals, made orthogonal by Löwdin's method, and our own script averages over energy, so counts and shares are approximate.", "A shell's centre is the mean energy of the middle 80% of its filled states, over all its element's atoms, and its marks are the means around their 10% and 90% points. Its count includes its share of the bonds, so a formally empty shell has one too.", "What a shell has below the lowest energy that is counted, as in the 2s bands of N, O and F, is left out, so its count can be short.", "Energies are from the valence-band top, and states are counted down to −12 eV, or −17 for Cs 5p and Tl 6s. A shell may have gaps between its marks, so its centre is a mean and needn't be a level. Weight in a distant band can pull a mark far out, and the centre too.", "The shares of the highest filled and the lowest empty state are means over any states that are degenerate with them. Those within 0.3 eV can differ, since a flatter band nearby can outweigh that state.", "The rest of the states lies in shells that aren't named, such as most elements' outer s, or in no orbital, as between the atoms. Most metals' empty p shells aren't projected on, so their neighbours' counts and shares take in part of that weight.", "The empty d shell of Cs isn't projected on, so the other atoms' shares take in part of that weight.", "These states are calculated without spin–orbit coupling, which would split Cs 5p and Tl 6p.", "The remaining notes are on the crystal's structure and ground state.", "Without spin–orbit coupling, the gap in r²SCAN of a halide of Tl or Pb is typically about 10% too narrow.", "With spin–orbit coupling a gap in r²SCAN is usually too narrow, so it needn't be nearer the real one than the gap without."], "structure": {"cell": {"a": 7.276, "b": 12.599, "c": 7.264, "beta": 109.51}, "sites": [["Cs", "2a", 0, 0, 0], ["Cs", "4g", 0, 0.3336, 0], ["Cs", "4h", 0, 0.1668, 0.5], ["Tl", "2d", 0, 0.5, 0.5], ["F", "4i", 0.2625, 0, 0.7431], ["F", "8j", 0.2403, 0.3407, 0.743]], "relaxed_in": "r²SCAN", "starting_structure": "a calculated one from the Alexandria database"}, "values": {"filled_shells": {"Cs 5p": {"electrons_per_atom": 5.9, "centre_eV": -6.13, "lower_mark_eV": -6.6, "upper_mark_eV": -5.4}, "Tl 6s": {"electrons_per_atom": 1.9, "centre_eV": -2.43, "lower_mark_eV": -3.5, "upper_mark_eV": 0.0}, "Tl 6p": {"electrons_per_atom": 0.5, "centre_eV": -2.23, "lower_mark_eV": -6.3, "upper_mark_eV": -1.3}, "F 2p": {"electrons_per_atom": 5.8, "centre_eV": -1.31, "lower_mark_eV": -2.0, "upper_mark_eV": -0.9}}, "shares_within_0.3_eV_of_the_valence_band_top_percent": {"F 2p": 64, "Tl 6s": 31, "the rest": 5}, "shares_within_0.3_eV_of_the_conduction_band_bottom_percent": {"Tl 6p": 62, "F 2p": 6, "the rest": 31}, "shares_of_the_highest_filled_state_percent": {"F 2p": 64, "Tl 6s": 32, "the rest": 3}, "shares_of_the_lowest_empty_state_percent": {"Tl 6p": 58, "F 2p": 7, "the rest": 35}}, "ground_state": {"method": "r²SCAN", "program": "our DFT code", "energy_above_hull_meV_per_atom": 19, "magnetic_order": "none"}, "notes_on_the_results": {"notes": ["The highest energy at which Cs 5p holds most of the states is −5.59 eV, and the next band begins 2.05 eV above that."]}, "run_times": {"this_property": ["Our DFT code, r²SCAN single point with density of states (12 atoms, 4×4×4 k-mesh, 648-point k-mesh for the density of states): 37 s on 16 vCPUs (Intel Xeon)."]}}